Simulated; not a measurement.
{"formula": "Tl3Sc3HfSe8", "space_group": "R-3m", "property": "orbital make-up of the electronic states", "method": {"name": "r²SCAN+rVV10, with Löwdin's projections of the states", "program": "our DFT code", "known_error": "In our tests on 61 crystals, our DFT code and VASP agreed within 0.05 eV on a centre and 1 point on a share nine times in ten, but another choice of orbitals often changes a share by 10 to 60% of itself, and typically moves a centre by 0.1 eV, or by 0.3 for an early metal's d and 0.7 for a metal's p."}, "notes": ["Our DFT code projects the states on free atoms' orbitals, made orthogonal by Löwdin's method, and our own script averages over energy, so counts and shares are approximate.", "A shell's centre is the mean energy of the middle 80% of its filled states, over all its element's atoms, and its marks are the means around their 10% and 90% points. Its count includes its share of the bonds, so a formally empty shell has one too.", "Energies are from the valence-band top, and states are counted down to −17 eV. A shell may have gaps between its marks, so its centre is a mean and needn't be a level. Weight in a distant band can pull a mark far out, and the centre too.", "The shares of the highest filled and the lowest empty state are means over any states that are degenerate with them. Those within 0.3 eV can differ, since a flatter band nearby can outweigh that state.", "The rest of the states lies in shells that aren't named, such as most elements' outer s, or in no orbital, as between the atoms. Most metals' empty p shells aren't projected on, so their neighbours' counts and shares take in part of that weight.", "The d shell of Sc is wide enough to take in part of the neighbours' states, so its weight in the filled states can be too high.", "These states are calculated without spin–orbit coupling, which would split Hf 5d, Se 4p and Tl 6p.", "The remaining notes are on the crystal's structure and ground state.", "Without spin–orbit coupling, a narrow gap in r²SCAN+rVV10 of a compound of Sb, Te, Hg or Tl can be too wide as well as too narrow."], "values": {"filled_shells": {"Tl 6s": {"electrons_per_atom": 1.9, "centre_eV": -5.12, "lower_mark_eV": -6.7, "upper_mark_eV": -1.7}, "Tl 6p": {"electrons_per_atom": 0.9, "centre_eV": null, "lower_mark_eV": null, "upper_mark_eV": -2.3}, "Sc 3d": {"electrons_per_atom": 1.6, "centre_eV": null, "lower_mark_eV": null, "upper_mark_eV": -1.7}, "Hf 5d": {"electrons_per_atom": 2.6, "centre_eV": null, "lower_mark_eV": null, "upper_mark_eV": -2.2}, "Se 4p": {"electrons_per_atom": 4.7, "centre_eV": -2.9, "lower_mark_eV": -4.7, "upper_mark_eV": -1.5}}, "shares_within_0.3_eV_of_the_valence_band_top_percent": {"Se 4p": 75, "Tl 6s": 19, "Sc 3d": 2, "Tl 6p": 1, "the rest": 2}, "shares_within_0.3_eV_of_the_conduction_band_bottom_percent": {"Sc 3d": 50, "Hf 5d": 28, "Tl 6p": 8, "Se 4p": 7, "the rest": 7}, "shares_of_the_highest_filled_state_percent": {"Se 4p": 78, "Tl 6s": 21, "the rest": 1}, "shares_of_the_lowest_empty_state_percent": {"Sc 3d": 48, "Hf 5d": 30, "Tl 6p": 13, "Se 4p": 2, "the rest": 7}}, "structure": {"cell": {"a": 7.756, "c": 23.201}, "sites": [["Tl", "9d", 0.5, 0, 0.5], ["Sc", "9e", 0.5, 0, 0], ["Hf", "3a", 0, 0, 0], ["Se", "6c", 0, 0, 0.2683], ["Se", "18h", 0.1653, 0.8347, 0.0654]], "relaxed_in": "r²SCAN+rVV10", "starting_structure": "a calculated one from the Alexandria database"}, "ground_state": {"method": "r²SCAN+rVV10", "program": "our DFT code", "energy_above_hull_meV_per_atom": 0, "magnetic_order": "none"}, "notes_on_the_results": {"notes": ["Part of Tl 6p lies far down, among the s bands, which pull its lower mark down to −13.2 eV, and can pull its centre too, which comes out at −5.60 eV, so neither is given as a value.", "Part of Sc 3d lies far down, among the s bands, which pull its lower mark down to −9.0 eV, and can pull its centre too, which comes out at −3.00 eV, so neither is given as a value.", "Part of Hf 5d lies far down, among the s bands, which pull its lower mark down to −11.2 eV, and can pull its centre too, which comes out at −3.91 eV, so neither is given as a value."]}, "run_times": {"this_property": ["Our DFT code, r²SCAN+rVV10 single point with density of states (15 atoms, 5×5×5 k-mesh, 9×9×9 k-mesh for the density of states): 46 s on 16 vCPUs (Intel Xeon)."]}}